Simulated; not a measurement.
{"formula": "Sr2MgZn3In4", "space_group": "P-4m2", "property": "electric field gradients and quadrupole couplings", "method": {"name": "r²SCAN", "program": "dft", "known_error": "In our tests on 74 crystals, 83 quadrupole couplings of various elements lay typically 10% from the measured ones, and within 25% four times in five, though small ones can be far off."}, "notes": ["The gradients are for atoms at rest. Vzz is the tensor's principal value of largest size. A coupling is the size of eQVzz/h, for the isotope's tabulated quadrupole moment Q (Stone, IAEA, INDC(NDS)-0833, 2021). A site's number counts its element's sites in the structure's order.", "Spin–orbit coupling is left out, which can move the gradients at and beside In. In our tests it moved some heavy elements' by next to nothing, and Bi's in Bi₂Se₃ by over half."], "caution": "Some of these results are doubtful; see the notes after them.", "values": {"sites": {"Sr": {"Vzz_1e21_V_per_m2": 2.57, "asymmetry": 0.42, "isotope": "87Sr", "quadrupole_coupling_size_MHz": 19.0, "highest_NQR_line_MHz": 3.12}, "Mg": {"Vzz_1e21_V_per_m2": -0.73, "asymmetry": 0.0, "isotope": "25Mg", "quadrupole_coupling_size_MHz": 3.52, "highest_NQR_line_MHz": 1.06}, "Zn1": {"Vzz_1e21_V_per_m2": -0.76, "asymmetry": 0.0, "isotope": "67Zn", "quadrupole_coupling_size_MHz": 2.25, "highest_NQR_line_MHz": 0.676}, "Zn2": {"Vzz_1e21_V_per_m2": -1.52, "asymmetry": 0.02, "isotope": "67Zn", "quadrupole_coupling_size_MHz": 4.49, "highest_NQR_line_MHz": 1.35}, "In1": {"Vzz_1e21_V_per_m2": -8.01, "asymmetry": 0.0, "Vzz_axis": "along c", "isotope": "115In", "quadrupole_coupling_size_MHz": 149, "highest_NQR_line_MHz": 24.9}, "In2": {"Vzz_1e21_V_per_m2": -8.17, "asymmetry": 0.0, "Vzz_axis": "along c", "isotope": "115In", "quadrupole_coupling_size_MHz": 152, "highest_NQR_line_MHz": 25.4}, "In3": {"Vzz_1e21_V_per_m2": 3.4, "asymmetry": 0.81, "Vzz_axis": "at right angles to c", "isotope": "115In", "quadrupole_coupling_size_MHz": 63.4, "highest_NQR_line_MHz": 9.98}}}, "structure": {"cell": {"a": 4.533, "c": 11.993}, "sites": [["Sr", "2g", 0, 0.5, 0.2548], ["Mg", "1a", 0, 0, 0], ["Zn", "1b", 0.5, 0.5, 0], ["Zn", "2g", 0, 0.5, 0.638], ["In", "1c", 0.5, 0.5, 0.5], ["In", "1d", 0, 0, 0.5], ["In", "2g", 0, 0.5, 0.8595]], "relaxed_in": "r²SCAN", "starting_structure": "a calculated one from the Alexandria database"}, "ground_state": {"method": "r²SCAN", "program": "dft", "energy_above_hull_meV_per_atom": 63, "magnetic_order": "none"}, "notes_on_the_results": {"notes": ["At In3, a coarser mesh of k-points changes the gradient by 12%.", "By Löwdin's projections, In1's p orbital along the axis of Vzz holds 1.01 electrons, and the two across it 0.76 each on average; In2's p orbital along the axis of Vzz holds 1.01 electrons, and the two across it 0.76 each on average; In3's p orbital along the axis of Vzz holds 0.99 electrons, and the two across it 1.05 each on average. These counts move charge from anions to cations, so they compare only between sites with like neighbours, and to about 0.03 electron. In our tests such counts followed large changes of a gradient, but not always those of about 10%.", "At Sr, Mg, Zn1 and Zn2, a coarser mesh of k-points may change the gradient by up to a quarter, or by 0.04 × 10²¹ V/m² where it is small.", "Where the asymmetry is near 1, Vzz's sign and axis say little."]}, "run_times": {"this_property": ["r²SCAN single point with electric field gradients, 2 runs (10 atoms): 18 s (768 k-points) and 28 s (1,620 k-points) on 16 vCPUs (AMD EPYC).", "r²SCAN single point (10 atoms, 384 k-points): 40 s on 4 vCPUs (AMD EPYC).", "Together these used 15 vCPU-minutes."]}}